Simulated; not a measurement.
{"formula": "Mg2Cr2O7", "space_group": "P-1", "property": "dielectric response", "method": {"name": "r²SCAN+U (U = 1 eV on Cr) finite displacements for the vibrations and the Born charges, by forces and Berry phases, and HSE06 perturbation theory for the electronic permittivity, at 0 K, in its magnetic order", "program": "dft", "known_error": "In our tests of this method on magnetic insulators in which HSE06 gave a value, most of them with a U, the electronic permittivity was typically 5% from the measured one (12 crystals, whose mean errors reached 10%), and the static one typically 7% (15, many measured at room temperature, whose mean errors reached 21%)."}, "notes": ["Perturbation theory here doesn't take r²SCAN with spin, so the electronic permittivity is HSE06's, on the same structure.", "The indices and the reflectance, at normal incidence, hold well below the gap and above the vibrations, and the polarisability is by Clausius and Mossotti's relation. A single permittivity is a mean over directions, and the single index and the reflectance follow from the mean electronic permittivity. The principal indices are listed lowest first, and the birefringence is their spread.", "Tensors have x along a and y in the plane of a and b, and a Born tensor is that of the atom at its site's listed position, with a row for each direction of the field. An element's sites are numbered in the structure's order.", "The listed frequencies are harmonic, at Γ and transverse, with each degenerate set given once. Stability away from Γ wasn't calculated.", "The remaining notes are on the crystal's structure and ground state.", "r²SCAN+U can choose the wrong magnetic order, or give one to a crystal that really has none."], "caution": "Some of these results are doubtful; see the notes after them.", "structure": {"cell": {"a": 4.9, "b": 5.409, "c": 10.525, "alpha": 103.39, "beta": 101.01, "gamma": 97.87}, "sites": [["Mg", "2i", 0.0089, 0.2836, 0.0814], ["Mg", "2i", 0.0768, 0.2927, 0.588], ["Cr", "2i", 0.3403, 0.3202, 0.8789], ["Cr", "2i", 0.4654, 0.1408, 0.3544], ["O", "2i", 0.1149, 0.4623, 0.7774], ["O", "2i", 0.1725, 0.0724, 0.9269], ["O", "2i", 0.2089, 0.064, 0.4316], ["O", "2i", 0.2678, 0.6325, 0.5418], ["O", "2i", 0.2874, 0.5657, 0.0378], ["O", "2i", 0.3408, 0.2512, 0.2331], ["O", "2i", 0.4098, 0.1219, 0.7049]], "relaxed_in": "r²SCAN+U (U = 1 eV on Cr)", "starting_structure": "a guess, made by putting other elements into another crystal's structure, and relaxing or resizing it with learned potentials"}, "values": {"static_permittivity": 8.7, "electronic_permittivity": 3.82, "ionic_permittivity": 4.89, "refractive_index": 1.95, "principal_refractive_indices": [1.913, 1.924, 2.021], "birefringence": 0.108, "reflectance_below_the_gap": 0.104, "electronic_polarisability_Å3_per_formula_unit": 15.1, "static_permittivity_tensor": [[9.65, 0.55, 0.06], [0.55, 8.43, -0.22], [0.06, -0.22, 8.03]], "electronic_permittivity_tensor": [[3.69, -0.03, -0.09], [-0.03, 3.79, 0.16], [-0.09, 0.16, 3.97]], "born_charges_e": [{"site": "Mg1", "mean": 2.38, "tensor": [[2.78, 0.01, -0.05], [-0.27, 2.44, -0.3], [0, -0.28, 1.91]]}, {"site": "Mg2", "mean": 2.64, "tensor": [[2.73, 0.28, 0.09], [0.4, 2.37, -0.29], [0.1, 0.04, 2.83]]}, {"site": "Cr1", "mean": 2.86, "tensor": [[2.5, 0.38, 0.13], [0.16, 2.94, 0.33], [0.51, -0.41, 3.13]]}, {"site": "Cr2", "mean": 3.32, "tensor": [[3.0, 0.17, -0.25], [0.08, 3.31, 0.19], [-0.09, 0.05, 3.65]]}, {"site": "O1", "mean": -1.76, "tensor": [[-1.65, 0.61, -0.45], [0.76, -1.88, 0.54], [-0.38, 0.49, -1.75]]}, {"site": "O2", "mean": -1.76, "tensor": [[-1.62, -1.1, 0.46], [-0.59, -2.32, 0.4], [0.53, 0.71, -1.33]]}, {"site": "O3", "mean": -1.91, "tensor": [[-2.72, -1.0, 1.18], [-0.44, -0.95, 0.25], [1.73, 0.87, -2.06]]}, {"site": "O4", "mean": -1.85, "tensor": [[-1.32, -0.54, -0.55], [-1.11, -1.85, -1.01], [-1.54, -1.19, -2.37]]}, {"site": "O5", "mean": -1.85, "tensor": [[-2.18, -0.1, -0.17], [-0.31, -1.28, -0.88], [-0.61, -0.6, -2.09]]}, {"site": "O6", "mean": -0.95, "tensor": [[-0.56, 0.46, -0.7], [0.48, -1.19, 1.16], [-0.38, 0.6, -1.09]]}, {"site": "O7", "mean": -1.12, "tensor": [[-0.96, 0.82, 0.32], [0.84, -1.57, -0.39], [0.14, -0.28, -0.84]]}], "infrared_active_frequencies_cm-1": [96, 129, 133, 175, 215, 217, 227, 248, 270, 285, 306, 310, 318, 348, 375, 383, 396, 398, 442, 457, 464, 498, 589, 687, 730, 813, 838, 847, 871, 1032], "permittivity_that_each_adds": [0.1, 0.22, 0.02, 0.18, 0.22, 0.11, 0.12, 1.04, 0.04, 0.34, 0.21, 0.16, 0.08, 0.21, 0.04, 0.12, 0.01, 0.16, 0.0, 0.14, 0.02, 0.29, 0.14, 0.14, 0.19, 0.2, 0.11, 0.11, 0.12, 0.05], "other_optical_frequencies_cm-1": [91, 144, 151, 161, 182, 207, 216, 232, 244, 259, 265, 276, 291, 304, 337, 352, 361, 383, 394, 400, 414, 420, 436, 452, 499, 593, 710, 746, 847, 864, 892, 905, 1046], "highest_polar_longitudinal_frequency_cm-1": 1065}, "ground_state": {"method": "r²SCAN+U", "program": "dft", "energy_above_hull_meV_per_atom": 47, "magnetic_order": "ferromagnetic", "kind_of_order_is_decided_in_this_method": false}, "notes_on_the_results": {"notes": ["Of the 4.89 that the ions add to the mean permittivity, 1.04 comes from the vibration at 248 cm⁻¹ (kinetic energy 63% Mg and 31% O). The lowest vibration that adds 0.1 or more is at 129 cm⁻¹ (73% O and 17% Mg), and adds 0.22. The polar vibrations' mean frequency, weighted by what each adds and taken over inverse squares, is 274 cm⁻¹. That leaves out those under 129 cm⁻¹, which together add only 0.10.", "The lowest optical vibration's kinetic energy is 68% O and 30% Cr, and the highest one's 72% O and 28% Cr.", "Where the gap without exact exchange is narrow or closed, as it is here, HSE06's electronic permittivity can be far off.", "The structure's symmetry forbids piezoelectricity.", "For comparison, the crystal was relaxed again and calculated wholly in PBEsol, with a U of 2.8 eV on Cr. Its volume there is 0.4% larger. Its gap on the k-mesh is then 0.40 eV. That gives a mean electronic permittivity of 5.19 and a static one of 10.3, with the lowest vibration at 87 cm⁻¹. That relaxation, and any run in PBEsol with phonons or Berry phases, count in this record's times, but not in its values.", "The remaining notes are on the crystal's structure and ground state.", "The magnetic order is undecided, since the lowest states are too close to rank with confidence.", "The gap depends on the order: in r²SCAN+U and on the same k-points, another state, with opposed spins and no net moment, has a gap that is 0.06 eV wider.", "In our tests on oxides of tetravalent or pentavalent Cr, so narrow a gap in r²SCAN with a U was typically a quarter of HSE06's. So it may be several times too narrow, though the only one that we could set against measurement was too wide."]}, "run_times": {"this_property": ["r²SCAN+U finite-difference Γ-point phonons with their ground state (22 atoms, 168 k-points, spin-polarised): 18 min on 16 vCPUs (AMD EPYC).", "r²SCAN+U single point with Berry-phase polarisation, 67 runs (22 atoms, 224 k-points, spin-polarised): 21 s to 2.9 min each on 16 vCPUs, summing to 97 min.", "HSE06 single point (22 atoms, 32 k-points, spin-polarised): 4.7 min on 16 vCPUs (AMD EPYC).", "HSE06 DFPT permittivity and Born charges with their ground state (22 atoms, 32 k-points, further k-points of its own for the field's response, spin-polarised): 16 min on 32 vCPUs (Intel Xeon).", "PBEsol+U single point, 10 runs (22 atoms, spin-polarised): from 16 s (24 k-points, light settings) to 67 s (40 k-points) on 4 vCPUs (Intel Xeon), summing to 5.8 min.", "PBEsol+U single point, 2 runs (22 atoms, spin-polarised): 37 s (168 k-points) and 39 s (192 k-points) on 16 vCPUs (Intel Xeon).", "PBEsol+U search for the lowest filling of the orbitals, 2 runs (22 atoms, 12 k-points, spin-polarised, light settings): 24 s to 2.9 min each on 4 vCPUs (Intel Xeon).", "PBEsol+U relaxation (22 atoms, 84 k-points, spin-polarised, 8 steps): 22 s on 16 vCPUs (AMD EPYC).", "PBEsol+U single point with band energies, 3 runs (22 atoms, 168 k-points, spin-polarised): from 65 s (bands at 311 k-points) to 73 s (bands at 30 k-points) on 16 vCPUs (Intel Xeon), summing to 3.5 min.", "PBEsol+U DFPT Γ-point phonons, permittivity and Born charges with their ground state (22 atoms, 168 k-points, further k-points of its own for the field's response, spin-polarised): 17 min on 16 vCPUs (Intel Xeon).", "Together these used 47 vCPU-hours."]}}